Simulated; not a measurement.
{"formula": "IrP2", "space_group": "P2_1/c", "property": "point defect", "of": {"defect": "P vacancy", "site": ["P", "4e", 0.3422, 0.6183, 0.1298]}, "method": {"name": "HSE06 supercell at one k-point, with the atoms held where r²SCAN left them after a search in PBEsol, and corrected for its size", "program": "VASP 6.6.1, with our DFT code for the band gap and the permittivities, our DFT code for the step to the valence-band top, and pydefect 0.10.1 for the correction", "known_error": "This sort of defect wasn't checked systematically, but donors' levels deeper than 0.1 eV were 0.3 eV from measured ones on average, and anion vacancies' 0.5 eV. Any check of this hybrid's levels against measurement, here or in the notes, used r²SCAN's step from the supercell's highest filled level to the valence-band top. None was repeated with the hybrid's own step, which is used here. That step is calculated in our DFT code, and is taken to be the same in VASP."}, "notes": ["Each charge's spin was chosen at a k-point that splits degenerate levels, and in PBEsol unless another came close there, so a higher one may be the true one."], "caution": "Some of these results are doubtful; see the notes after them.", "values": {"host_band_gap_eV": 1.17, "stable_charges": null, "transition_levels": [{"charges": "+1/0", "above_valence_band_eV": 0.54, "below_conduction_band_eV": 0.62}, {"charges": "0/-1", "above_valence_band_eV": null, "below_conduction_band_eV": null}, {"charges": "-1/-2", "above_valence_band_eV": null, "below_conduction_band_eV": null}]}, "structure": {"cell": {"a": 5.771, "b": 5.806, "c": 5.87, "beta": 111.32}, "sites": [["Ir", "4e", 0.2278, 0.0011, 0.2085], ["P", "4e", 0.1654, 0.1235, 0.8119], ["P", "4e", 0.3422, 0.6183, 0.1298]], "relaxed_in": "r²SCAN", "starting_structure": "a calculated one from the Materials Project"}, "ground_state": {"method": "r²SCAN", "program": "our DFT code", "energy_above_hull_meV_per_atom": 0, "magnetic_order": "none"}, "notes_on_the_results": {"notes": ["Charges from +3 to −3 were calculated, in a supercell of 72 atoms whose images lie 11.0 Å apart. There, at one mean-value k-point, away from Γ, VASP relaxed 22 defect structures with PBEsol, and then, with r²SCAN, the best at each charge that the defect held. A relaxation stops, often at its first step in the second functional, once it is predicted to gain under 4 meV more in the first or 8 meV in the second, and that gain is counted. One that runs out of steps may have up to 50 meV left. The size correction (after Kumagai and Oba) uses a static permittivity of 20 to 22 by axis. Of two sites it is on the one that is lowest at a charge of +1, by 0.55 eV in PBEsol. Its other charges were started only there, and on another site its levels may differ.", "VASP then ran HSE06 on five of the defect's structures and on the perfect cell, with the atoms held. Those are the states that were stable in r²SCAN or might become so, and the hybrid hasn't tested any other charge. The valence-band top is the perfect cell's highest level, moved by HSE06's own step from its k-point to the true top, and the gap of 1.2 eV is HSE06's by our DFT code. These values leave out spin–orbit coupling, which hardly changes the ground state's gap. The step from the perfect cell's highest filled level to the valence-band top is 0.24 eV, by two HSE06 runs in our DFT code on r²SCAN's structures: the perfect supercell at its one k-point, and the crystal's own cell on a k-mesh. Having only one k-point shifts that level, usually downwards through the exact exchange, and counting the step from it cancels that error.", "The level (+1/0) lies 0.54 eV above the valence-band top and 0.62 eV below the conduction-band bottom.", "At a charge of +1, its nearest P (at first 2.22 Å away) moves about 0.15 Å inwards, and its 3 nearest Ir (at first 2.41 Å away) move about 0.05 Å outwards. At a charge of 0, with one unpaired electron and 52% of the atoms' spin on one Ir and one P, its nearest P (at first 2.22 Å away) moves about 0.15 Å inwards, and its 3 nearest Ir (at first 2.41 Å away) move about 0.05 Å outwards. At a charge of −1, with two unpaired electrons and 46% of the atoms' spin on two Ir, its nearest P (at first 2.22 Å away) moves about 0.2 Å inwards, and its 3 nearest Ir (at first 2.41 Å away) move about 0.05 Å outwards. At a charge of −2, with one unpaired electron and 54% of the atoms' spin on two Ir, its nearest P (at first 2.22 Å away) moves about 0.25 Å inwards, and its 3 nearest Ir (at first 2.41 Å away) move about 0.05 Å outwards.", "The study in r²SCAN has these doubts, which the hybrid hasn't tested. A separate search, for the crystal's doping limits, found this defect lower, with a formation energy at the valence-band top of 3.55 eV at a charge of −1, though perhaps on another site. So a stable charge or a level may be missing or wrong here.", "At some charges this defect may have a lower structure than the one that is described here, on this site or another. So the values that this is likeliest to change aren't given, and the others are for the structures that were found.", "The remaining notes are on the crystal's structure and ground state.", "At its size, the gap in r²SCAN is typically 20 to 40% too narrow, by our tests, and can be under half the real one."]}, "run_times": {"this_property": ["Our DFT code, r²SCAN single point (12 atoms, 48 k-points): 7 s on 4 vCPUs (AMD EPYC).", "Our DFT code, HSE06 single point with band energies (12 atoms, 80 k-points, bands at 5 k-points): 1.7 min on 16 vCPUs (AMD EPYC).", "Our DFT code, r²SCAN single point with band energies (12 atoms, 96 k-points, bands at 4 k-points): 13 s on 4 vCPUs (AMD EPYC).", "Our DFT code, r²SCAN DFPT Γ-point phonons, permittivity and Born charges with their ground state (12 atoms, 80 k-points, further k-points of its own for the field's response): 34 s on 16 vCPUs (AMD EPYC).", "pydefect, finite-size charge corrections, 31 runs: 2 to 3 s each on 4 vCPUs (AMD EPYC), summing to 68 s.", "Our DFT code, HSE06 single point of the perfect supercell for the step to the valence-band top (72 atoms, 1 k-point): 26 s on 16 vCPUs (Intel Xeon).", "Our DFT code, HSE06 single point with band edges for the step to the valence-band top (12 atoms, 125 k-points): 76 s on 16 vCPUs (Intel Xeon).", "Its runs, timed or not, include those on the perfect crystal, and the semilocal search for the defect's structures."]}}